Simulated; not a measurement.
{"formula": "GaAl3N4", "space_group": "Cm", "property": "point defect", "of": {"defect": "Si on Ga's site"}, "method": {"name": "r²SCAN supercell at one k-point, searched from several starting structures in PBEsol, corrected for its size, and set against HSE06's band edges", "program": "VASP 6.6.1, with our DFT code for the band edges and the permittivity, and pydefect 0.10.1 for the correction", "known_error": "Twenty donors' levels were 0.15 eV from measured ones on average, but the seven deeper than 0.1 eV were 0.4 off and the worst 1.4; formation energies were 0.5 eV off for Schottky and Frenkel pairs, nearly all in halides, and a like calculation of neutral oxygen vacancies was 0.8 eV off."}, "notes": ["Charges from +1 to −1 were calculated, in a supercell of 64 atoms whose images lie 9.7 Å apart. There, at one mean-value k-point, away from Γ, VASP relaxed eight defect structures with PBEsol, and then, with r²SCAN, the best at each charge that the defect held. A relaxation stops, often at its first step in the second functional, once it is predicted to gain under 4 meV more in the first or 8 meV in the second, and that gain is counted. One that runs out of steps may have up to 50 meV left. The size correction (after Kumagai and Oba) uses a static permittivity of 8.1 to 9.4 by axis.", "A DX centre isn't ruled out, since the search has missed that deep state of charge −1 in other such donors. Only the nearest neighbours are listed, so longer bonds may be left out. HSE06 often makes so wide a gap too narrow, by a few tenths of an eV or, in the widest, by over 2 eV, so levels may lie further from one edge or both than is given, and one just inside the true gap may be missed. The edges' error also passes into the formation energies of charged states, and of those with a shallow or localised carrier.", "The remaining notes are on the crystal's structure and ground state.", "The gap in r²SCAN is typically 20 to 30% too narrow, by our tests."], "caution": "Some of these results are doubtful; see the notes after them.", "values": {"host_band_gap_eV": 4.89, "stable_charges": [1, 0], "transition_levels": [{"charges": "+1/0", "above_valence_band_eV": 4.84, "below_conduction_band_eV": 0.05, "kind": "shallow donor"}], "formation_energy_with_fermi_level_at_valence_band_top_eV": {"+1": -2.76, "0": 2.07}, "formation_energy_with_fermi_level_in_mid_gap_eV": -0.32, "growth_for_these_energies": {"favours_the_defect": "most", "chemical_potentials_from_elements_at_0_K_eV": {"Si": -1.25, "Ga": 0.0}, "in_equilibrium_with": ["elemental Ga", "solid AlN from the Materials Project", "solid Si₃N₄ from the Materials Project"]}}, "structure": {"cell": {"a": 11.437, "b": 3.125, "c": 5.41, "beta": 118.23}, "sites": [["Ga", "2a", 0, 0, 0], ["Al", "2a", 0.2479, 0, 0.5825], ["Al", "2a", 0.4992, 0, 0.4999], ["Al", "2a", 0.7503, 0, 0.0836], ["N", "2a", 0.1937, 0, 0.1936], ["N", "2a", 0.4357, 0, 0.7633], ["N", "2a", 0.6886, 0, 0.6899], ["N", "2a", 0.9389, 0, 0.2791]], "relaxed_in": "r²SCAN", "starting_structure": "an ordered model of a disordered alloy, made by putting other elements into a structure from the Materials Project or the Crystallography Open Database and relaxing it with the learned potential PET-OMat"}, "ground_state": {"method": "r²SCAN", "program": "our DFT code", "energy_above_hull_meV_per_atom": 5, "magnetic_order": "none"}, "notes_on_the_results": {"notes": ["Aligned by the mean electrostatic potential, HSE06's valence-band top lies 0.64 eV below r²SCAN's, and its conduction-band bottom 0.14 eV above r²SCAN's, whose gap is 4.12 eV with the supercell's settings. Unless it is said below, a deep level stays put while those edges move, so its depth changes by that edge's shift.", "The level (+1/0) is shallow: no deeper state of its electron was found by a search that began in PBEsol, and a hydrogen-like model with a calculated band mass of 0.29 free-electron masses binds it by roughly 0.054 eV.", "At a charge of +1, it has 4 N at 1.77 Å, where Ga had 4 N at 1.94 Å.", "These energies put the crystal 5 meV per atom above its competing phases of other formulas, which is within the functional's error, so it is taken as level with them, which narrows the chemical potentials' range or fixes them.", "With the Fermi level at the valence-band top, the formation energy is 8.14 eV at a charge of −1. By these runs that charge is never stable, and in a larger cell the defect may not keep it.", "N₂ is taken as no richer than at 1000 K and 1 bar, and all else is at 0 K. With the Fermi level less than 2.76 eV above the valence-band top its energy is below zero, so it would form until it had pushed the Fermi level back.", "Another form of this crystal is 3 meV per atom lower, so this one may be unstable to a distortion that this supercell can't hold."]}, "run_times": {"this_property": ["Our DFT code, r²SCAN single point (8 atoms, 120 k-points): 4 s on 4 vCPUs (Intel Xeon 6975P-C).", "Our DFT code, HSE06 single point (8 atoms, 72 k-points): 10 s on 16 vCPUs (AMD EPYC).", "Our DFT code, r²SCAN single point with band energies (8 atoms, 243 k-points, bands at 4 k-points): 7 s on 4 vCPUs (AMD EPYC 9R45).", "Our DFT code, r²SCAN DFPT Γ-point phonons, permittivity and Born charges with their ground state (8 atoms, 120 k-points, further k-points of its own for the field's response): 43 s on 4 vCPUs (Intel Xeon Platinum 8488C).", "pydefect, finite-size charge corrections, 10 runs: 2 to 3 s each on 4 vCPUs, summing to 22 s.", "Its runs, timed or not, include those on the perfect crystal, and any on an element, but not those behind its hull of competing phases."]}}